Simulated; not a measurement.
{"formula": "Zn2P2O7", "space_group": "C2", "property": "effective masses", "method": {"name": "r²SCAN without spin–orbit coupling or phonons, as the bare bands' conductivity masses, averaged over each edge's carriers at 300 K", "program": "The DFT code and BoltzTraP2 26.3.1", "known_error": "We have no test on bands as narrow as its holes', whose masses depend strongly on the functional, and whose real carriers often hop as small polarons, while in our tests the electrons' masses of 12 semiconductors were 8% off HSE06's."}, "notes": ["A carrier's mass is the harmonic mean over directions.", "The distance to the next band is the least at one k-point, among the states within 0.1 eV of the edge.", "Values are capped at 50 mₑ. A heavier mass is only rough, and the interpolation's noise can make it far too light.", "Coordinates of k are in the reciprocal axes of the conventional cell.", "The remaining notes are on the crystal's structure and ground state.", "The gap in r²SCAN is typically 20 to 30% too narrow, by our tests."], "values": {"electron_mass_mₑ": 0.54, "electron_masses_by_direction_mₑ": {"at 23° from the normal to the ab plane": 0.49, "across that direction": 0.57}, "electron_density_of_states_mass_mₑ": 0.53, "effective_density_of_conduction_states_at_300_K_per_cm3": 9.8e+18, "conduction_bottom_at": "Γ", "distance_to_the_next_conduction_band_eV": 3.07, "hole_mass_mₑ": 3.9, "hole_masses_by_direction_mₑ": {"along a": 2.3, "along b": 3.2, "normal to the ab plane": "over 50"}, "hole_density_of_states_mass_mₑ": 8.0, "effective_density_of_valence_states_at_300_K_per_cm3": 5.7e+20, "valence_top_at": "zone-boundary point k = (0.5, 0.5, −0.5)", "distance_to_the_next_valence_band_eV": 0.13}, "structure": {"cell": {"a": 9.489, "b": 5.047, "c": 7.003, "beta": 110.3}, "sites": [["Zn", "4c", 0.2253, 0, 0.6559], ["P", "4c", 0.0644, 0.984, 0.2114], ["O", "2a", 0, 0.147, 0], ["O", "4c", 0.0621, 0.8792, 0.7279], ["O", "4c", 0.1584, 0.1854, 0.3738], ["O", "4c", 0.1621, 0.7699, 0.1739]], "relaxed_in": "r²SCAN", "starting_structure": "a calculated one from the Open Quantum Materials Database"}, "ground_state": {"method": "r²SCAN", "program": "dft", "energy_above_hull_meV_per_atom": 57, "magnetic_order": "none"}, "notes_on_the_results": {"notes": ["Holes, whose edge lies at the zone-boundary point k = (0.5, 0.5, −0.5): 2.30 mₑ along a, 3.20 along b and 61 normal to the ab plane, with a harmonic mean of 3.93. Their density-of-states mass, with all bands and valleys, is 8.04 mₑ. At the edge's own wavevector, the next band lies 0.28 eV lower. Among the states within 0.1 eV of the edge, that vertical distance falls to about 0.13 eV.", "The remaining notes are on the crystal's structure and ground state.", "The crystal lies 57 meV per atom above another structure of this formula, one from the Materials Project in space group Pbcm.", "Another structure of this formula, a measured one (COD 2310787) in space group C2/c, lies 54 meV per atom below the crystal."]}, "run_times": {"this_property": ["r²SCAN single point with band energies (11 atoms, 72 k-points, bands at 93 k-points): 17 s on 4 vCPUs (Intel Xeon).", "r²SCAN single point with band energies, 4 runs (11 atoms, 72 k-points): from 11 s to 24 s (both of those: bands at 320 k-points) on 16 vCPUs (Intel Xeon), summing to 71 s.", "BoltzTraP2, band interpolation and Boltzmann transport (11 atoms, 4 bands, 559 irreducible k-points): 7 s on 4 vCPUs (AMD EPYC).", "Together these used 21 vCPU-minutes."]}}